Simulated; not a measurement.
{"formula": "CaLaCrMoO6", "space_group": "Pc", "property": "electronic permittivity and Born charges", "method": {"name": "HSE06 perturbation theory, with the ions held, on the structure from r²SCAN+U (U = 1 eV on Cr and 2.7 eV on Mo), in its magnetic order", "program": "dft", "known_error": "In our tests of HSE06 on 15 magnetic insulators, beside four in which it gave no value or didn't finish, the electronic permittivity was typically 6% from the measured one, and no crystal's mean error was much over 10%, except in two compounds of Eu, whose values were 20 and 51% too high, but no tested crystal had a moment on a 4d or 5d metal."}, "notes": ["The indices and the reflectance, at normal incidence, hold well below the gap and above the vibrations, and the polarisability is by Clausius and Mossotti's relation. A single permittivity is a mean over directions, and the single index and the reflectance follow from the mean electronic permittivity. The principal indices are listed lowest first, and the birefringence is their spread.", "Tensors have x along a and y in the plane of a and b, and a Born tensor is that of the atom at its site's listed position, with a row for each direction of the field. An element's sites are numbered in the structure's order.", "The structure's stability wasn't tested in HSE06.", "The remaining notes are on the crystal's structure and ground state.", "The gap in r²SCAN+U may be too narrow, but a U on Mo or W can also open a gap in a crystal that is really a metal.", "r²SCAN+U can choose the wrong magnetic order, or give one to a crystal that really has none."], "caution": "Some of these results are doubtful; see the notes after them.", "values": {"electronic_permittivity": 5.38, "refractive_index": 2.32, "principal_refractive_indices": [2.284, 2.309, 2.365], "birefringence": 0.081, "reflectance_below_the_gap": 0.158, "electronic_polarisability_Å3_per_formula_unit": 17.0, "electronic_permittivity_tensor": [[5.22, 0, -0.01], [0, 5.33, 0], [-0.01, 0, 5.59]], "born_charges_e": [{"site": "Ca", "mean": 2.5, "tensor": [[2.51, 0.06, -0.06], [0.18, 2.52, -0.07], [0.05, -0.11, 2.46]]}, {"site": "La", "mean": 4.32, "tensor": [[4.39, 0.15, -0.1], [0.45, 4.3, -0.06], [0.09, -0.21, 4.28]]}, {"site": "Cr", "mean": 3.91, "tensor": [[3.78, 0.27, 0.33], [-0.16, 4.0, 0.04], [-0.25, 0.01, 3.96]]}, {"site": "Mo", "mean": 5.09, "tensor": [[4.59, 1.06, -0.19], [0.71, 5.08, -0.15], [0.27, 0.04, 5.61]]}, {"site": "O1", "mean": -2.75, "tensor": [[-2.77, 1.31, 0], [1.21, -3.43, -0.54], [-0.13, -0.45, -2.04]]}, {"site": "O2", "mean": -2.65, "tensor": [[-2.83, 1.28, 0.36], [1.2, -3.15, -0.09], [0.22, -0.02, -1.97]]}, {"site": "O3", "mean": -2.59, "tensor": [[-2.91, 0.98, 0.21], [0.91, -3.0, 0.29], [0.33, 0.28, -1.86]]}, {"site": "O4", "mean": -2.62, "tensor": [[-1.65, -0.02, -0.16], [0.02, -1.96, 0.05], [-0.21, -0.2, -4.26]]}, {"site": "O5", "mean": -2.71, "tensor": [[-2.28, -0.01, -0.18], [0.03, -1.56, 0.04], [-0.24, -0.13, -4.3]]}, {"site": "O6", "mean": -2.5, "tensor": [[-2.84, 1.0, -0.23], [0.95, -2.8, -0.15], [-0.12, -0.16, -1.87]]}]}, "structure": {"cell": {"a": 5.518, "b": 5.595, "c": 9.573, "beta": 125.93}, "sites": [["Ca", "2a", 0, 0.2031, 0], ["La", "2a", 0.4812, 0.286, 0.5042], ["Cr", "2a", 0.7375, 0.2502, 0.2511], ["Mo", "2a", 0.2393, 0.2497, 0.7524], ["O", "2a", 0.0643, 0.0364, 0.2905], ["O", "2a", 0.402, 0.4585, 0.2086], ["O", "2a", 0.4889, 0.0307, 0.7067], ["O", "2a", 0.5761, 0.2661, 1.0029], ["O", "2a", 0.9111, 0.2274, 0.4996], ["O", "2a", 0.9853, 0.4639, 0.7997]], "relaxed_in": "r²SCAN+U (U = 1 eV on Cr and 2.7 eV on Mo)", "starting_structure": "a calculated one from the Materials Project"}, "ground_state": {"method": "r²SCAN+U", "program": "dft", "energy_above_hull_meV_per_atom": 19, "magnetic_order": "ferrimagnetic"}, "notes_on_the_results": {"notes": ["Where the gap without exact exchange is narrow or closed, as it is here, HSE06's electronic permittivity can be far off."]}, "run_times": {"this_property": ["HSE06 single point (20 atoms, 36 k-points, spin-polarised): 4.0 min on 16 vCPUs (AMD EPYC).", "HSE06 DFPT permittivity and Born charges with their ground state (20 atoms, 36 k-points, further k-points of its own for the field's response, spin-polarised): 8.3 min on 32 vCPUs (AMD EPYC).", "Together these used 5.5 vCPU-hours."]}}